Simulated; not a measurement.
{"formula": "Fe2TiO5", "space_group": "Cmcm", "property": "relaxed structure and formation energy", "method": {"name": "r²SCAN+U (U = 2.5 eV on Fe and 1.4 eV on Ti)", "program": "dft", "known_error": "On oxides and halides with a U in our tests, it missed measured formation enthalpies by 0.03 eV per atom and volumes by 1% on average. Its competing phases and elements may have used any of our builds. Put on one zero, their energies agreed within 0.13 meV per atom in nine of ten, but about one magnetic run in fifty ended in another state."}, "notes": ["A learned potential took the relaxation's first steps, and DFT finished it. No distortion of lower symmetry was looked for, except any that an order of spins or orbitals brings, so the crystal may be unstable against one.", "The hull is built from a list of measured and predicted phases of these elements, in the same method. Most of those were relaxed by a learned potential and then loosely by DFT, which in a few left the potential's cell as it was.", "The energies of the metals with a U, and of O₂, F₂ and Cl₂, each have a shift that is fitted to measured formation enthalpies.", "A label such as O1 counts that element's sites, in the structure's order.", "The formation energy is relative to Fe's fitted energy, Ti's fitted energy and O₂'s fitted energy.", "A real form can lie above another if it is made at high pressure or temperature. DFT can also misrank two forms, as r²SCAN puts rutile above anatase, and hcp Co above bcc.", "Its gap is called direct or indirect in the zone of the magnetic cell, which is twice as large as the crystal's primitive cell and folds its bands.", "In our tests on oxides, the gap in r²SCAN with a U missed measured ones by 0.5 eV on average, and was about as often too wide as too narrow.", "r²SCAN+U can choose the wrong magnetic order, or give one to a crystal that really has none."], "structure": {"cell": {"a": 3.734, "b": 9.875, "c": 9.945}, "sites": [["Fe", "8f", 0, 0.14, 0.0623], ["Ti", "4c", 0, 0.8191, 0.25], ["O", "4c", 0, 0.2527, 0.25], ["O", "8f", 0, 0.0474, 0.6188], ["O", "8f", 0, 0.3064, 0.5783]], "relaxed_in": "r²SCAN+U (U = 2.5 eV on Fe and 1.4 eV on Ti)", "before_relaxation": {"source": "a calculated one from the Materials Project", "space_group": "Cmcm", "cell": {"a": 3.795, "b": 9.96, "c": 10.028}, "sites": [["Fe", "8f", 0, 0.1407, 0.0604], ["Ti", "4c", 0, 0.8187, 0.25], ["O", "4c", 0, 0.2541, 0.25], ["O", "8f", 0, 0.047, 0.6198], ["O", "8f", 0, 0.306, 0.5786]]}}, "values": {"formation_energy_eV_per_atom": -2.274, "energy_above_hull_meV_per_atom": 28, "band_gap_eV": 2.59, "gap_is_direct": true, "least_direct_gap_eV": 2.59, "density_g_per_cm3": 4.34, "volume_Å3_per_atom": 11.46, "magnetic_order": "antiferromagnetic", "kind_of_order_is_decided_in_this_method": true, "net_moment_μB_per_formula_unit": 0.0, "dimensions_of_bonding": 3, "is_polar": false, "nearest_neighbours_Å": {"Ti–O": 1.85, "Fe–O": 1.93}, "neighbours": {"Fe": "6 O at 1.93 to 2.17 Å", "Ti": "6 O (2 at 1.85, 2 at 1.98 and 2 at 2.11 Å)", "O1": "2 Ti at 1.98 Å and 2 Fe at 2.17 Å", "O2": "1 Ti at 1.85 Å and 2 Fe at 1.93 and 2.02 Å", "O3": "3 Fe (2 at 1.95 and 1 at 2.16 Å) and 1 Ti at 2.11 Å"}, "shortest_distances_of_other_pairs_Å": {"Fe–Fe": 3.03, "Fe–Ti": 3.13, "Ti–Ti": 3.73}, "lowest_mixture_of_other_formulas": [{"formula": "Fe2O3", "space_group": "R-3c", "share_of_atoms": 0.625, "formation_energy_eV_per_atom": -1.703, "structure_is_from": "the Materials Project"}, {"formula": "TiO2", "space_group": "I4_1/amd", "share_of_atoms": 0.375, "formation_energy_eV_per_atom": -3.301, "structure_is_from": "the Materials Project"}], "energy_above_that_mixture_meV_per_atom": 28}, "measured": ["Measured: band gap 2.3 eV (pseudobrookite, single crystal, approximate value).", "Measured: band gap 2.2 eV (n-type).", "Measured: density 4.39 g/cm³ (pseudobrookite).", "Measured: density 4.39 g/cm³ (pseudobrookite, mineral specific gravity).", "Measured: density 4.39 g/cm³ (pseudobrookite, calculated from unit cell, X-ray).", "Measured: formation enthalpy -1753.5 kJ/mol (pseudobrookite, 298 K).", "Measured: formation enthalpy -2.2717 eV/atom (pseudobrookite, 298 K).", "Measured on TiFe2O5 (alloy, Cmcm): smallest direct gap 2.16 eV (diffuse reflectance).", "Measured: volume 11.32 Å³/atom (diffraction)."], "notes_on_the_results": {"notes": ["Through its 6 O, Fe shares edges with 3 Fe and 3 Ti, and corners with 3 Fe (Fe–O–Fe 118 to 147°) and 1 Ti. Through its 6 O, Ti shares edges with 6 Fe, and corners with 2 Fe and 2 Ti (Ti–O–Ti 141°).", "Another structure of this formula, one from the Materials Project in space group Cmc2_1, lies 9 meV per atom below the crystal. That structure has a formation energy of −2.283 eV per atom and 11.4 Å³ per atom, and is listed with 16 atoms in its primitive cell. On its own mesh of k-points, that structure's gap is 2.7 eV in r²SCAN+U (a full calculation may find another magnetic order, and a gap that differs by about 1 eV).", "The TiO₂ in the mixture lies 8 meV per atom below its usual form, which is in space group P4_2/mnm (COD 9001681).", "The relaxed crystal is itself among the listed phases, one from the Materials Project, and the Materials Project or the COD lists a sample in its space group.", "Occupations of the d shells' natural orbitals, out of 1 for each spin, with U = 2.5 eV on Fe and 1.4 eV on Ti: Fe, majority 1.00 × 2, 0.99 × 3 and minority 0.26, 0.24, 0.14, 0.09, 0.08; Ti, 0.30, 0.27, 0.19, 0.17, 0.15 in both spins."]}, "run_times": {"relaxation_and_ground_state": ["r²SCAN+U single point, 14 runs: from 7 s (16 atoms, 48 k-points, light settings) to 36 s (16 atoms, 240 k-points, spin-polarised) on 4 vCPUs, summing to 3.8 min.", "r²SCAN+U single point, 6 runs (32 atoms, spin-polarised): from 7 s (54 k-points, light settings) to 20 s (120 k-points) on 16 vCPUs (AMD EPYC), summing to 70 s.", "r²SCAN+U relaxation (16 atoms, 48 k-points, spin-polarised, 7 steps): 19 s on 4 vCPUs (Intel Xeon 6975P-C).", "r²SCAN+U relaxation (32 atoms, 36 k-points, spin-polarised, 6 steps): 26 s on 16 vCPUs (AMD EPYC).", "r²SCAN+U single point with band energies, 2 runs (32 atoms, 120 k-points, spin-polarised): 32 s (bands at 20 k-points) and 50 s (bands at 77 k-points) on 16 vCPUs (AMD EPYC).", "Together these used 64 vCPU-minutes."]}}